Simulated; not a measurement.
{"material": "amorphous Lu₀.₇Ga₀.₃O₁.₀₉N₀.₂₇ on Si", "family": "amorphous insulators on silicon, germanium and other cubic channels", "design": {"channel": "Si", "host": "Lu", "guest": "Ga", "share": 0.3, "nitrogen": 0.2}, "what": "one cell of amorphous Lu₀.₇Ga₀.₃O₁.₀₉N₀.₂₇", "formula": "Ga14Lu33N13O51", "method": "Quenched from the melt with the learned potential PET-MAD, which also gave the vibrations, and relaxed with its cell in r²SCAN (our DFT code). The gap with vibrations is from one snapshot, so its difference from the gap at rest is noisy. A gap is at Γ. It passes over one filled level for every 20 anions, and up to as many empty ones that are spread over fewer than ten atoms. The optical permittivity is from r²SCAN in VASP.", "check_against_measurements": {"summary": "This method failed its check, against internal photoemission from one group on 12 channels and photoemission from seven groups on silicon. Between channels, a change in the insulator's conduction edge over the channel's valence edge was 0.68 eV off (root mean square), where 0.5 was allowed and predicting no change gives 0.70. A change of insulator was 0.69 eV off for electrons, against 0.64, and 0.87 for holes, against 0.92. Without silica, both were about twice as far off as predicting no change. Against internal photoemission, the conduction edges of insulators other than silica lay 0.5 eV too low on silicon, on average, and 0.5 eV too high on germanium. Barriers for holes were 0.7 eV too high on average, and Al₂O₃'s and HfO₂'s on silicon 0.9 to 2.3 eV too high. Nine of the alloy channels weren't compared, SiGe among them. The channel's gap, which the barrier for electrons subtracts, is unchecked, as are the density, the permittivity and the bonds.", "properties": {}}, "caveats": ["By our own rule, a cell is partly crystallised if its cations' strongest Bragg peak is over half a perfect crystal's. Glassy ones have 0.15 to 0.4 of it, and some lie between.", "The hybrid's gaps of these glasses can miss those of real films by about 2 eV either way. Silica's is 9.9 eV against a measured 8.9 (Afanas'ev and Stesmans, 2000)."], "quench_ps": 14.1, "partly_crystallised": false, "density_g_cm3": 8.484, "optical_permittivity_zz": 4.098, "gap_ev": {"r2scan": 2.611, "hse06": 3.555, "dielectric_dependent_pbe0": 4.23, "dielectric_dependent_pbe0_with_vibrations": 4.097}, "cations": {"Ga": {"anions_around": 4.0, "median_bond_angstrom": 1.914}, "Lu": {"anions_around": 6.03, "median_bond_angstrom": 2.246}}, "largest_force_left_ev_angstrom": 0.041, "structure_from_learned_potential": {"lattice_angstrom": [[11.481, 0.0, 0.0], [0.0, 11.481, 0.0], [0.0, 0.0, 11.481]], "sites_fractional": [["O", 0.833, 0.6952, 0.7494], ["Ga", 0.6081, 0.4314, 0.824], ["O", 0.9245, 0.9169, 0.575], ["N", 0.9727, 0.4978, 0.9192], ["Ga", 0.3789, 0.5593, 0.8843], ["O", 0.7803, 0.6497, 0.2382], ["Ga", 0.583, 0.5022, 0.0603], ["O", 0.9435, 0.5175, 0.4277], ["O", 0.0119, 0.7875, 0.3227], ["Lu", 0.8024, 0.4538, 0.2896], ["O", 0.8512, 0.9518, 0.1765], ["Lu", 0.5671, 0.4636, 0.5558], ["O", 0.6774, 0.155, 0.2142], ["Lu", 0.8278, 0.5789, 0.5821], ["O", 0.2324, 0.5692, 0.9557], ["O", 0.7583, 0.7463, 0.5008], ["O", 0.6744, 0.8277, 0.0739], ["Lu", 0.6375, 0.6709, 0.3681], ["Ga", 0.768, 0.6933, 0.0819], ["O", 0.4914, 0.1798, 0.8201], ["O", 0.9072, 0.1961, 0.5771], ["Ga", 0.6842, 0.6617, 0.8206], ["Ga", 0.2794, 0.9609, 0.9127], ["Lu", 0.518, 0.2008, 0.6346], ["Lu", 0.3394, 0.6933, 0.5482], ["O", 0.4248, 0.8521, 0.533], ["N", 0.7054, 0.5849, 0.9731], ["O", 0.6283, 0.0269, 0.6359], ["Ga", 0.172, 0.8302, 0.3558], ["Lu", 0.0305, 0.0626, 0.5383], ["O", 0.6861, 0.3989, 0.1373], ["O", 0.8509, 0.2851, 0.3599], ["Lu", 0.527, 0.9836, 0.4515], ["N", 0.484, 0.4389, 0.933], ["O", 0.0629, 0.1626, 0.1881], ["Lu", 0.8384, 0.4126, 0.0151], ["O", 0.946, 0.4709, 0.1734], ["Lu", 0.8755, 0.1497, 0.2229], ["N", 0.1365, 0.055, 0.6994], ["Lu", 0.6589, 0.9673, 0.2084], ["O", 0.562, 0.1839, 0.438], ["Lu", 0.1961, 0.2966, 0.2279], ["Lu", 0.3633, 0.2679, 0.9396], ["N", 0.1757, 0.832, 0.8877], ["O", 0.1812, 0.3202, 0.0482], ["O", 0.3973, 0.9352, 0.7962], ["N", 0.422, 0.3564, 0.5972], ["Lu", 0.5015, 0.7577, 0.1252], ["Lu", 0.9999, 0.3482, 0.4918], ["O", 0.2914, 0.1378, 0.2568], ["O", 0.5753, 0.8232, 0.2969], ["O", 0.0136, 0.2537, 0.8191], ["O", 0.2091, 0.7961, 0.6356], ["Lu", 0.6597, 0.2196, 0.038], ["Lu", 0.7433, 0.1763, 0.471], ["O", 0.3404, 0.7138, 0.1983], ["O", 0.6543, 0.0436, 0.9817], ["N", 0.4271, 0.7013, 0.9546], ["O", 0.0568, 0.6415, 0.7528], ["O", 0.0022, 0.9888, 0.9763], ["N", 0.3255, 0.5924, 0.7247], ["O", 0.087, 0.6811, 0.1228], ["Lu", 0.4857, 0.2091, 0.2649], ["Lu", 0.2974, 0.2681, 0.4822], ["Lu", 0.0422, 0.1767, 0.0008], ["O", 0.8415, 0.9621, 0.7975], ["Ga", 0.4704, 0.7898, 0.8335], ["Lu", 0.7577, 0.8716, 0.6593], ["Lu", 0.0735, 0.4435, 0.7694], ["N", 0.1827, 0.9241, 0.2172], ["O", 0.9684, 0.0382, 0.3619], ["O", 0.1792, 0.9643, 0.4522], ["O", 0.4763, 0.0168, 0.2648], ["O", 0.8948, 0.7615, 0.9908], ["O", 0.2344, 0.1155, 0.9229], ["Ga", 0.939, 0.6487, 0.869], ["Lu", 0.0302, 0.9273, 0.7938], ["Lu", 0.0162, 0.8579, 0.1292], ["Lu", 0.0483, 0.6034, 0.298], ["O", 0.3798, 0.1063, 0.5437], ["N", 0.6477, 0.5389, 0.7094], ["O", 0.1243, 0.216, 0.4146], ["Lu", 0.8108, 0.9453, 0.9769], ["N", 0.2413, 0.3375, 0.799], ["O", 0.1833, 0.485, 0.2438], ["O", 0.1691, 0.3972, 0.5713], ["O", 0.6834, 0.2919, 0.6158], ["O", 0.7085, 0.5081, 0.446], ["O", 0.7167, 0.9952, 0.3985], ["Lu", 0.8403, 0.2775, 0.7328], ["Ga", 0.1675, 0.1928, 0.7765], ["Ga", 0.2008, 0.7085, 0.771], ["Lu", 0.356, 0.5564, 0.2932], ["N", 0.8638, 0.2226, 0.0468], ["O", 0.2209, 0.6805, 0.3988], ["O", 0.4713, 0.5932, 0.4474], ["O", 0.7204, 0.3299, 0.8769], ["N", 0.6206, 0.8135, 0.7909], ["O", 0.9211, 0.4247, 0.654], ["Ga", 0.3036, 0.4282, 0.6777], ["Ga", 0.332, 0.9924, 0.1901], ["O", 0.475, 0.2342, 0.0847], ["O", 0.3716, 0.9251, 0.0478], ["Ga", 0.1288, 0.0649, 0.3063], ["Lu", 0.5723, 0.0134, 0.8195], ["Lu", 0.2485, 0.7358, 0.0414], ["Lu", 0.2886, 0.9611, 0.617], ["Lu", 0.1026, 0.4947, 0.0585], ["Lu", 0.8687, 0.8799, 0.3979], ["O", 0.5292, 0.5805, 0.1933], ["O", 0.3626, 0.3504, 0.3261]]}, "structure_after_r2scan": {"lattice_angstrom": [[11.576, 0.071, -0.208], [0.071, 11.485, -0.143], [-0.208, -0.143, 11.412]], "sites_fractional": [["O", 0.831, 0.6966, 0.75], ["Ga", 0.6079, 0.435, 0.8231], ["O", 0.9254, 0.9157, 0.5813], ["N", 0.9699, 0.4975, 0.9164], ["Ga", 0.3772, 0.5597, 0.8854], ["O", 0.7793, 0.654, 0.2416], ["Ga", 0.5835, 0.5077, 0.059], ["O", 0.9466, 0.5208, 0.4288], ["O", 0.0144, 0.7887, 0.3245], ["Lu", 0.8074, 0.4581, 0.2873], ["O", 0.8502, 0.9551, 0.1726], ["Lu", 0.571, 0.457, 0.5514], ["O", 0.6829, 0.1597, 0.2228], ["Lu", 0.8302, 0.58, 0.5812], ["O", 0.2361, 0.5633, 0.9616], ["O", 0.76, 0.7457, 0.5017], ["O", 0.6697, 0.8261, 0.0781], ["Lu", 0.6346, 0.6682, 0.3661], ["Ga", 0.7648, 0.6935, 0.0836], ["O", 0.4914, 0.1776, 0.8187], ["O", 0.9048, 0.1967, 0.5718], ["Ga", 0.6856, 0.6607, 0.8192], ["Ga", 0.2752, 0.9594, 0.9112], ["Lu", 0.5228, 0.1981, 0.6328], ["Lu", 0.3441, 0.6919, 0.5497], ["O", 0.4233, 0.8523, 0.5304], ["N", 0.7055, 0.5825, 0.9711], ["O", 0.6201, 0.0184, 0.6374], ["Ga", 0.1752, 0.8297, 0.3562], ["Lu", 0.0279, 0.0612, 0.5419], ["O", 0.6898, 0.4044, 0.1349], ["O", 0.8583, 0.2897, 0.3551], ["Lu", 0.5281, 0.9764, 0.4483], ["N", 0.4857, 0.4399, 0.9298], ["O", 0.0653, 0.1592, 0.1882], ["Lu", 0.839, 0.4153, 0.0124], ["O", 0.9477, 0.4773, 0.1727], ["Lu", 0.8806, 0.1501, 0.2196], ["N", 0.1357, 0.0498, 0.7047], ["Lu", 0.6623, 0.9707, 0.2101], ["O", 0.5579, 0.1777, 0.4367], ["Lu", 0.195, 0.2956, 0.2263], ["Lu", 0.3699, 0.2667, 0.9341], ["N", 0.1727, 0.8311, 0.8847], ["O", 0.171, 0.3183, 0.0486], ["O", 0.3955, 0.9319, 0.8012], ["N", 0.4252, 0.3571, 0.6007], ["Lu", 0.4946, 0.7688, 0.1319], ["Lu", 0.0003, 0.3472, 0.49], ["O", 0.2959, 0.1408, 0.2617], ["O", 0.5803, 0.8292, 0.3074], ["O", 0.0139, 0.2537, 0.8175], ["O", 0.2123, 0.7954, 0.6312], ["Lu", 0.6623, 0.2227, 0.0384], ["Lu", 0.7425, 0.1808, 0.4536], ["O", 0.3396, 0.7178, 0.2028], ["O", 0.6529, 0.0427, 0.9876], ["N", 0.4276, 0.7014, 0.9588], ["O", 0.0543, 0.6422, 0.7537], ["O", 0.999, 0.9863, 0.9771], ["N", 0.3199, 0.5915, 0.726], ["O", 0.0889, 0.683, 0.1238], ["Lu", 0.4817, 0.2078, 0.2626], ["Lu", 0.3011, 0.2665, 0.4787], ["Lu", 0.0385, 0.1754, 0.9982], ["O", 0.8364, 0.9655, 0.7977], ["Ga", 0.4737, 0.7874, 0.8407], ["Lu", 0.7522, 0.8725, 0.6589], ["Lu", 0.076, 0.445, 0.7697], ["N", 0.1811, 0.9255, 0.221], ["O", 0.967, 0.0345, 0.3621], ["O", 0.178, 0.9646, 0.4554], ["O", 0.4776, 0.0148, 0.2555], ["O", 0.89, 0.7598, 0.9947], ["O", 0.2377, 0.1168, 0.9254], ["Ga", 0.9393, 0.6492, 0.87], ["Lu", 0.0245, 0.9265, 0.7909], ["Lu", 0.0143, 0.8592, 0.1315], ["Lu", 0.0513, 0.6035, 0.3013], ["O", 0.3783, 0.1058, 0.5457], ["N", 0.6504, 0.5366, 0.7064], ["O", 0.1243, 0.2108, 0.4167], ["Lu", 0.807, 0.9409, 0.9758], ["N", 0.2417, 0.3366, 0.7967], ["O", 0.1844, 0.4847, 0.2443], ["O", 0.1713, 0.3952, 0.5664], ["O", 0.6845, 0.2901, 0.6062], ["O", 0.7103, 0.5065, 0.4432], ["O", 0.7208, 0.9949, 0.4026], ["Lu", 0.8407, 0.2823, 0.7273], ["Ga", 0.1671, 0.1923, 0.7782], ["Ga", 0.1981, 0.7103, 0.7646], ["Lu", 0.3573, 0.557, 0.2906], ["N", 0.8638, 0.2247, 0.0466], ["O", 0.2237, 0.6788, 0.3982], ["O", 0.4732, 0.5916, 0.4459], ["O", 0.7183, 0.327, 0.8721], ["N", 0.6207, 0.8127, 0.7949], ["O", 0.9232, 0.4251, 0.6507], ["Ga", 0.3034, 0.4269, 0.6773], ["Ga", 0.3259, 0.993, 0.1928], ["O", 0.4804, 0.2404, 0.0838], ["O", 0.3629, 0.9211, 0.0512], ["Ga", 0.1258, 0.0648, 0.3133], ["Lu", 0.5684, 0.0105, 0.821], ["Lu", 0.2457, 0.736, 0.0414], ["Lu", 0.2906, 0.9623, 0.6186], ["Lu", 0.1033, 0.4963, 0.0588], ["Lu", 0.869, 0.8739, 0.4027], ["O", 0.5307, 0.5877, 0.1934], ["O", 0.3658, 0.3528, 0.3244]]}, "run_times": ["r²SCAN and HSE06 on the channel's crystal in our DFT code (8 atoms): 26 s on 16 vCPUs (Intel Xeon).", "melt, quench and vibrations of the glass with PET-MAD, 6 runs (111 atoms): 1,173 to 3,582 s each on 4 vCPUs (AMD EPYC, Intel Xeon).", "r²SCAN relaxation of the glass in our DFT code, 6 runs (111 atoms): 244 to 624 s each on 16 vCPUs (AMD EPYC, Intel Xeon).", "levels of the glass in our DFT code, once with HSE06 and twice with dielectric-dependent PBE0, 6 runs (111 atoms): 825 to 2,469 s each on 16 vCPUs (Intel Xeon).", "melt and quench of the insulator on the channel with PET-MAD, 10 runs (221 atoms): 645 to 1,424 s each on 16 vCPUs (AMD EPYC, Intel Xeon).", "r²SCAN relaxation of the stack in our DFT code, 10 runs (221 atoms): 198 to 545 s each on 16 vCPUs (AMD EPYC, Intel Xeon)."]}